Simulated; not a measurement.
{"formula": "ZrTeSe", "space_group": "C2/m", "property": "relaxed structure and formation energy", "method": {"name": "r²SCAN+rVV10", "program": "dft", "known_error": "On layered crystals in our tests, it missed measured formation enthalpies by 0.08 eV per atom and volumes by 1.9% on average. Its competing phases and elements may have used any of our builds. Put on one zero, their energies agreed within 0.13 meV per atom in nine of ten, but about one magnetic run in fifty ended in another state."}, "notes": ["A learned potential took the relaxation's first steps, and DFT finished it. No distortion of lower symmetry was looked for, except any that an order of spins or orbitals brings, so the crystal may be unstable against one.", "The values with spin–orbit coupling rest on a further run, with no atom moved. All the others leave it out.", "The hull is built from a list of measured and predicted phases of these elements, in the same method. Most of those were relaxed by a learned potential and then loosely by DFT, which in a few left the potential's cell as it was.", "In our tests the cohesive energies of 22 transition metals missed by 0.4 eV per atom on average, and a compound carries its elements' errors in proportion.", "The formation energy is relative to ω-Zr (lower in r²SCAN+rVV10 than its usual form), trigonal Te and trigonal Se."], "caution": "Some of these results are doubtful; see the notes after them.", "values": {"formation_energy_eV_per_atom": -1.31, "energy_above_hull_meV_per_atom": 3, "cohesive_energy_eV_per_atom": 5.04, "band_gap_eV": 0.0, "states_at_fermi_level_per_eV_per_atom": 0.04, "unenhanced_sommerfeld_coefficient_mJ_per_K2_per_mol_of_atoms": 0.09, "density_g_per_cm3": 5.77, "volume_Å3_per_atom": 28.58, "magnetic_order": "none", "formation_energy_with_spin_orbit_eV_per_atom": -1.307, "band_gap_with_spin_orbit_eV": 0.0, "states_at_fermi_level_with_spin_orbit_per_eV_per_atom": 0.07, "dimensions_of_bonding": 2, "is_polar": false, "nearest_neighbours_Å": {"Zr–Se": 2.68, "Zr–Te": 2.91}, "neighbours": {"Zr": "3 Se (2 at 2.68 and 1 at 2.69 Å) and 3 Te (1 at 2.91 and 2 at 2.92 Å) [ZrSe₃Te₃ octahedron, angles 84 to 93°]", "Te": "3 Zr (1 at 2.91 and 2 at 2.92 Å)", "Se": "3 Zr (2 at 2.68 and 1 at 2.69 Å)"}, "shortest_distances_of_other_pairs_Å": {"Zr–Zr": 3.78}, "lowest_mixture_of_other_formulas": [{"formula": "ZrSe2", "space_group": "P-3m1", "share_of_atoms": 0.5, "formation_energy_eV_per_atom": -1.57, "structure_is_from": "the Materials Project"}, {"formula": "ZrTe2", "space_group": "P-3m1", "share_of_atoms": 0.5, "formation_energy_eV_per_atom": -1.057, "structure_is_from": "the Materials Project"}], "energy_above_that_mixture_meV_per_atom": 3}, "structure": {"cell": {"a": 14.505, "b": 3.894, "c": 6.737, "beta": 115.69}, "sites": [["Zr", "4i", 0.2497, 0, 0.259], ["Te", "4i", 0.1119, 0, 0.7909], ["Se", "4i", 0.3667, 0, 0.6963]], "relaxed_in": "r²SCAN+rVV10", "before_relaxation": {"source": "a calculated one from the Alexandria database", "space_group": "C2/m", "cell": {"a": 15.204, "b": 3.889, "c": 6.728, "beta": 114.18}, "sites": [["Zr", "4i", 0.2492, 0, 0.2584], ["Te", "4i", 0.1173, 0, 0.7966], ["Se", "4i", 0.3623, 0, 0.6911]]}}, "notes_on_the_results": {"notes": ["The states at the Fermi level are averaged over about 0.1 eV. Its bands overlap so little that this average may be what gives it most of them, so they and the Sommerfeld coefficient are only rough.", "Through its 3 Te and 3 Se, Zr shares edges with 6 Zr.", "The strongest bonds, judged by their lengths, form layers, and the shortest contact between those is Te–Te at 3.86 Å.", "Another structure of this formula, one built by analogy with a form of TiTeSe, in space group P3m1, is level with the crystal, and has nearly the same volume.", "No lower state came from starting with parallel spins.", "It has no gap, as the valence and conduction bands overlap, by at least 0.06 eV.", "With spin–orbit coupling it has no gap, as the valence and conduction bands overlap by at least 0.21 eV. Without it there is none, as they overlap by at least 0.06 eV. The two overlaps come from different k-points, so a change in them needn't all be the coupling's.", "Its bands, in r²SCAN+rVV10, touch or overlap only slightly, and that functional can close a real gap."]}, "run_times": {"relaxation_and_ground_state": ["The learned potential PET-MAD, first guess at the structure, which DFT may not use (6 atoms): 8 s on 4 vCPUs (Intel Xeon).", "r²SCAN+rVV10 single point, 2 runs (6 atoms): 10 s (192 k-points, light settings) and 15 s (48 k-points, spin-polarised) on 4 vCPUs (AMD EPYC).", "r²SCAN+rVV10 single point, 2 runs (6 atoms, 192 k-points, spin-polarised, light settings): 7 to 8 s each on 16 vCPUs (AMD EPYC).", "r²SCAN+rVV10 relaxation, 3 runs (6 atoms): from 11 s (240 k-points, 7 steps) to 24 s (120 k-points, 8 steps) on 16 vCPUs (AMD EPYC), summing to 55 s.", "r²SCAN+rVV10 single point with band energies, 2 runs (6 atoms, 288 k-points): 10 s (bands at 372 k-points) and 19 s (bands at 1,334 k-points) on 16 vCPUs (AMD EPYC).", "r²SCAN+rVV10 single point with band energies, 2 runs (6 atoms, 288 k-points): 15 s (bands at 15 k-points) and 16 s (bands at 37 k-points) on 4 vCPUs (AMD EPYC).", "r²SCAN+rVV10 single point with density of states (6 atoms, 135 k-points, 1,080-point k-mesh for the density of states): 11 s on 16 vCPUs (AMD EPYC).", "r²SCAN+rVV10+SOC single point with density of states (6 atoms, 135 k-points, 1,080-point k-mesh for the density of states): 28 s on 16 vCPUs (AMD EPYC).", "r²SCAN+rVV10+SOC single point with band energies (6 atoms, 135 k-points, bands at 11 k-points): 12 s on 16 vCPUs (AMD EPYC).", "Together these used 44 vCPU-minutes."]}}